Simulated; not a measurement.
{"formula": "ScGa4", "space_group": "Imma", "property": "optical response and colour of a metal", "method": {"name": "r²SCAN", "program": "dft", "known_error": "In our tests on 21 metals, its reflectance near 633 nm missed the measured one by 4 percentage points in the median, but by 19 to 28 in copper, TiN and AuAl₂, and in an earlier test by 38 in VN."}, "notes": ["The spectrum is that of independent particles, without local fields or spin–orbit coupling. The free electrons' damping isn't calculated, but taken as 0.1 eV. The transitions between bands are smeared by 0.1 eV, and their lifetimes, which would smooth peaks and dips, are left out.", "A reflectance is a flat surface's at normal incidence, and the colour is that of its mirror reflection in daylight. They and ε are means over polarisations. The film is free-standing and has that mean ε, and the sunlight is AM1.5G. The sphere is far smaller than the wavelength, and a value for a range is a mean over photon energy.", "The lowest plasmon is taken as the first energy at which ε₁ rises through zero with an ε₂ under 2, or under 5 if that zero is sharp. The strongest peak of energy loss can lie far higher. Over 8 eV ε₁ often grazes zero, so the plasmon can be many eV wide, and another zero could have counted. Its energy hasn't been tested against measurement."], "structure": {"cell": {"a": 4.29, "b": 5.952, "c": 13.428}, "sites": [["Sc", "4e", 0, 0.25, 0.3932], ["Ga", "4a", 0, 0, 0], ["Ga", "4e", 0, 0.25, 0.6059], ["Ga", "8h", 0, 0.0224, 0.8019]], "relaxed_in": "r²SCAN", "starting_structure": "a calculated one from the Alexandria database"}, "values": {"unscreened_plasma_energy_of_free_electrons_eV": 4.76, "least_unscreened_plasma_energy_over_polarisations_eV": 4.15, "polarisation_of_plasmon_and_onset": "along a", "lowest_plasmon_eV": 14.41, "interband_onset_eV": null, "reflectance_percent": {"450 nm": 70, "550 nm": 71, "633 nm": 73, "650 nm": 73}, "permittivity_at_633_nm": {"ε1": -19, "ε2": 39}, "interband_ε2": {"0.5 eV": 117, "0.75 eV": 86, "1 eV": 63, "1.25 eV": 66, "1.5 eV": 60, "2 eV": 38, "3 eV": 19, "5 eV": 7.1}, "plasmonic_quality_−ε1/ε2_at_633_nm": 0.48, "colour_CIELAB": {"L*": 88, "a*": 0, "b*": 1, "C*": 2}, "sunlight_absorbed_by_an_opaque_piece_percent": 28, "daylight_through_a_10_nm_film_percent": 11, "width_of_hyperbolic_range_eV": 0.0, "absorption_of_a_small_sphere_in_water_um2_per_um3": {"400 to 700 nm": 8.5, "700 to 1350 nm": 2.3}, "mean_interband_ε2_from_800_to_2500_nm": 75}, "ground_state": {"method": "r²SCAN", "program": "dft", "energy_above_hull_meV_per_atom": 69, "magnetic_order": "none"}, "notes_on_the_results": {"notes": ["The free electrons' plasma energy is 4.76 eV (5.6 along a, 4.4 along b and 4.1 along c). The plasmon is given for light polarised along a, where the crystal conducts best. With the transitions between bands, the lowest plasmon lies at 14.41 eV, where that polarisation's ε₁ rises through zero and ε₂, with the free electrons' part, is 0.08.", "For light polarised along a, the ε₂ of the transitions between bands is already over 1 at 0.3 eV, the lowest energy that is looked at, so no onset is given. A clear window, in which it stays under 1 just above the plasmon, is looked for only where the plasmon lies under 5 eV.", "At 633 nm, depending on the polarisation, it reflects 75% along a, 70% along b and 73% along c, a contrast of 5 points.", "The absorption of a small sphere of it in water has no strong, clear peak between 0.5 and 5 eV, but rises to 44 μm² per μm³ by 5 eV. The sphere's plasmon needs ε₁ near −3.5 and a small ε₂.", "From 0.85 eV to 1.38 eV, ε₁ is negative for one polarisation and positive for another, and that is the widest of several such stretches. But to count as hyperbolic it has to be larger in size than ε₂ in both, and no such range is 0.05 eV wide. Within that stretch it comes nearest at 1.12 eV, where ε is −19 + 65i along a, 6.4 + 56i along b and 10 + 77i along c."]}, "run_times": {"this_property": ["r²SCAN single point with independent-particle optics (10 atoms, 432 k-points, 125 bands, k·p interpolation between the k-points): 2.0 min on 4 vCPUs (AMD EPYC)."]}}